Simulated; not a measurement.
{"formula": "HgZnTe2", "space_group": "P-4m2", "property": "surface energy and band edges", "of": {"face": "(1 0 0)", "termination": "half a plane of ZnTe, with HgTe at 2.22 Å beneath it as cut"}, "method": {"name": "r²SCAN+rVV10 on a slab, with HSE06 for the band edges that are marked so", "program": "dft", "known_error": "In our tests on ten faces, ionisation energies were on average 0.4 eV off in HSE06 and 0.8 in r²SCAN, and up to 1.1 and 1.7 too low (MgO), and seven faces' affinities 0.3 and 0.4 eV off on average, and up to 0.9 and 1.2; the surface energy is untested."}, "notes": ["The cut leaves half of one plane on each side, and a face that ends in a whole plane can have very different values.", "The cut breaks 3.6 Hg–Te (2.81 Å) and 3.6 Zn–Te (2.65 Å) bonds per nm², for the two new faces together.", "The slab is bare and stoichiometric. A learned potential (PET-OMat) chose its cut and starting positions, from which r²SCAN+rVV10 relaxed it, with its middle held. A reconstruction may have been missed.", "The remaining notes are on the crystal's structure and ground state.", "The ground state's two gaps alone don't show whether spin–orbit coupling has inverted the bands.", "Without spin–orbit coupling, a narrow gap in r²SCAN+rVV10 of a compound of Sb, Te, Hg or Tl can be too wide as well as too narrow.", "With spin–orbit coupling a gap in r²SCAN+rVV10 is usually too narrow, unless the bands are inverted, so it needn't be nearer the real one than the gap without."], "caution": "Some of these results are doubtful; see the notes after them.", "values": {"surface_energy_J_per_m2": 0.43, "ionisation_energy_eV": 5.28, "electron_affinity_eV": 4.76, "ionisation_energy_hse06_eV": 5.53, "electron_affinity_hse06_eV": 4.56, "gap_at_face_eV": 0.51, "tensile_surface_stress_averaged_over_directions_N_per_m": 0.2, "outer_atoms_move_out_from_slab_middle_A": {"Zn": -0.55, "Te": 0.24}}, "structure": {"cell": {"a": 4.439, "c": 6.341}, "sites": [["Hg", "1a", 0, 0, 0], ["Zn", "1c", 0.5, 0.5, 0.5], ["Te", "2g", 0, 0.5, 0.2717]], "relaxed_in": "r²SCAN+rVV10", "starting_structure": "a calculated one from the Materials Project", "slab": {"atoms": 48, "thickness_A": 26.6, "surface_cell": {"a": 4.44, "b": 12.68, "gamma": 90.0}}}, "ground_state": {"method": "r²SCAN+rVV10", "program": "dft", "energy_above_hull_meV_per_atom": 11, "magnetic_order": "none"}, "notes_on_the_results": {"notes": ["The values leave out spin–orbit coupling, which takes the crystal's gap from 0.51 to 0.26 eV, and can move both band edges. If it inverts the bands, the real face may have states that cross the gap.", "Another cut of this face gives 0.34 J/m², as the mean of its two sides.", "The remaining notes are on the crystal's structure and ground state.", "Another structure of this formula, one built by analogy in space group I-42d, lies 8 meV per atom below the crystal."]}, "run_times": {"this_property": ["The learned potential PET-OMat, first guess at the structure, which DFT may not use (4 atoms): 9 s on 4 vCPUs (AMD EPYC).", "The learned potential PET-OMat, screening and relaxations of candidate slabs, 3 runs (at most 128 atoms): from 47 s (1 face) to 2.3 min (12 faces) on 16 vCPUs, summing to 4.0 min.", "r²SCAN+rVV10 relaxation in a fixed cell, 8 runs (cell with vacuum): from 20 s (16 atoms, 16 k-points, 5 steps) to 73 s (48 atoms, 10 k-points, 6 steps) on 16 vCPUs (AMD EPYC), summing to 5.5 min.", "r²SCAN+rVV10 single point, 8 runs: from 11 s (4 atoms, 280 k-points) to 33 s (28 atoms, 6 k-points, cell with vacuum) on 4 vCPUs (AMD EPYC), summing to 2.6 min.", "r²SCAN+rVV10 single point, 9 runs (cell with vacuum): from 16 s (16 atoms, 35 k-points) to 59 s (48 atoms, 21 k-points) on 16 vCPUs (AMD EPYC), summing to 4.6 min.", "r²SCAN+rVV10 single point with band energies, 4 runs (cell with vacuum): from 32 s (24 atoms, 25 k-points, bands at 10 k-points) to 2.2 min (48 atoms, 21 k-points, bands at 21 k-points) on 16 vCPUs (AMD EPYC), summing to 5.0 min.", "r²SCAN+rVV10 single point with band energies, 2 runs (4 atoms, bands at 1 k-point): 7 s (108 k-points) and 9 s (245 k-points) on 4 vCPUs (AMD EPYC).", "HSE06 single point (4 atoms, 108 k-points): 11 s on 16 vCPUs (AMD EPYC).", "HSE06 single point, 4 runs (cell with vacuum): from 35 s (16 atoms, 9 k-points) to 3.2 min (32 atoms, 8 k-points) on 16 vCPUs (AMD EPYC), summing to 7.6 min.", "Together these used 7.3 vCPU-hours.", "These runs were for 4 cuts of its faces together."]}}